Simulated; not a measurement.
{"formula": "Rb3Li2PdF9", "space_group": "P-3m1", "property": "spin–orbit splittings at the band edges", "method": {"name": "r²SCAN with spin–orbit coupling", "program": "dft", "known_error": "In our tests on 11 semiconductors with no atom heavier than tellurium, r²SCAN's split-off energies were typically 5% under the measured ones (in Carrier and Wei, arXiv:cond-mat/0403409), while its gaps are usually too narrow, and its spin splittings have had only one test against measurement (Sakano et al., arXiv:1205.3005)."}, "notes": ["The bands, and so the gap, were made self-consistent with spin–orbit coupling, with no atom moved.", "The crystal has an inversion, which with time reversal keeps every level twofold, so no band's spins are split.", "The remaining notes are on the crystal's structure and ground state.", "In our tests on compounds of Rh, Ir, Pd, Pt or Au with oxygen or a halogen, the gap in r²SCAN was typically 30 to 50% narrower than HSE06's, which may itself be too wide."], "structure": {"cell": {"a": 5.893, "c": 7.471}, "sites": [["Rb", "1a", 0, 0, 0], ["Rb", "2d", "1/3", "2/3", 0.315], ["Li", "2d", "1/3", "2/3", 0.9108], ["Pd", "1b", 0, 0, 0.5], ["F", "3e", 0.5, 0, 0], ["F", "6i", 0.154, 0.846, 0.6476]], "relaxed_in": "r²SCAN", "starting_structure": "a calculated one from the Alexandria database"}, "values": {"r²SCAN_gap_without_the_coupling_eV": 2.3, "r²SCAN_gap_with_the_coupling_eV": 2.31, "valence_top_at": "A", "conduction_bottom_at": "L", "valence_spin_splitting_meV": 0, "valence_spin_splitting_coefficient_α_eV_Å": 0, "conduction_spin_splitting_meV": 0, "conduction_spin_splitting_coefficient_α_eV_Å": 0}, "ground_state": {"method": "r²SCAN", "program": "dft", "energy_above_hull_meV_per_atom": 18, "magnetic_order": "none"}, "notes_on_the_results": {"notes": ["Without the coupling, the valence edge at A has three levels within 55 meV. With it, the second pair of levels there lies 32 meV lower than the first, and the third 79 meV lower. The closest fit to one threefold level has a split-off energy of 51 meV. That doesn't count as a value, since the fit misses one of the levels by 7.2 meV.", "Without the coupling, the conduction edge isn't a threefold level that lies clear of the other bands, so it gets no split-off energy."]}, "run_times": {"this_property": ["r²SCAN+SOC single point with band energies (15 atoms, 48 k-points, with a search for the band edges over many further k-points): 10 s on 16 vCPUs (Intel Xeon)."]}}